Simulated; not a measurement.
{"fragment": "N(CH3)3", "formula": "C3H9N", "face": "CoAl(110)", "about": "Part of a network of reactions for the thermal atomic layer deposition of CoAl on itself. The slab was cut from the crystal at rev-vdW-DF2's lattice (a = 2.839 Å), and is 6.2 Å thick, with its lowest 50% of atoms held and Al and Co outermost. It's the face that NiAl and RhAl have lowest in rev-vdW-DF2, and its surface energy is 5% above that of CoAl's own lowest, (210), at the middle of the film's range of chemical potentials. In rev-vdW-DF2's tests of this slab with Cl, CO and an adatom, a finer k-mesh than the energies' moved an energy of adsorption by up to 0.02 eV (0.8%), a wider cell (where the site was the same) by 0.006 eV (0.3%), and more held layers by 0.04 eV (1.9%), where the percentages are of those energies' mean size. The clean slab has no moment in rev-vdW-DF2, but r²SCAN+rVV10 has a magnetic state that is 41 meV an atom lower, which isn't used.", "method": "Plane-wave PAW DFT. rev-vdW-DF2 made the structures and vibrations, from starts that learned potentials proposed, and r²SCAN+rVV10, optB88-vdW and RPBE are single points on those structures. optB88-vdW is close kin to rev-vdW-DF2, so their agreement shows little, and RPBE has no dispersion, so it binds large fragments too weakly. A star marks what is adsorbed. Each fragment is alone in its cell on a clean face, where a film that grows is crowded and rough. Energies are electronic, with no zero-point energy unless they say so. The slab is Al32Co32, with its lowest 32 atoms held, in a cell of 0.91 nm² by 22.5 Å, with a dipole correction. Its k-mesh is 2×2 shifted for structures and 3×3 shifted for energies, which are extrapolated from a Gaussian smearing of 0.2 eV. Each energy had a search for lower electronic states. rev-vdW-DF2's also tested for a magnet, and the other methods have spin only where it found one. Free molecules and solids were relaxed in rev-vdW-DF2 too, in cells and meshes of their own, and each method has one cutoff for them and the slab. Atoms count as bonded within 1.22 times the sum of their covalent radii plus 0.1 Å, and hollows of different stacking aren't told apart. Wavenumbers are with the slab held still, so by the reduced mass the stretch of a bond to one of its atoms is too low, by up to about half where that atom is much the lighter.", "search": "The learned potential PET-MAD relaxed 112 starts, which were made by docking it at random sites. It then tried 64 changes to the lowest. Another learned potential relaxed 144 more starts. DFT relaxed 5 of the proposed structures.", "known_errors": ["Against 9 binding energies of H, O and small molecules on Ru, Rh and Ir, derived from measurements, the mean absolute error was 0.33 eV (29% of the mean size) in rev-vdW-DF2, 0.49 (43%) in r²SCAN+rVV10, 0.33 (29%) in optB88-vdW and 0.29 (25%) in RPBE. In rev-vdW-DF2, all of them were too strong. RPBE's error is mostly that of NH₃ and two alkanes, which it binds too weakly or not at all. In rev-vdW-DF2, 7 differences between them of over 0.2 eV (0.61 on average) were 25% off, and 100% had the right sign. So rev-vdW-DF2 missed our pass mark (0.2 eV and 25%, with differences under 50% off and 85% right in sign). Trends between faces are barely tested. No measured case had a halogen, a precursor or a large ligand, or was on Mo or a compound.", "A random 75 early fragments were searched again, about three times as hard and from another seed. In rev-vdW-DF2 that found a state over 0.1 eV lower (3% of a mean formation energy) in 6 of them, by at most 0.8 eV. The larger ones among them had had about 50 to 65 starts on PET-MAD, where later ones have 112."], "adsorption_energy_eV": {"reaction": "N(CH3)3(g) → N(CH3)3*", "rev-vdW-DF2": -0.93, "r²SCAN+rVV10": -0.97, "optB88-vdW": -1.02, "RPBE": -0.07, "range": "0.95 eV, 127% of their mean size (0.09 eV without RPBE)", "signs": "agree"}, "formation_energy_eV": {"reaction": "3 CH4(g) + NH3(g) → N(CH3)3* + 3 H2(g)", "rev-vdW-DF2": 1.69, "r²SCAN+rVV10": 1.99, "optB88-vdW": 1.6, "RPBE": 3.09, "range": "1.49 eV, 71% of their mean size (0.39 eV without RPBE)", "signs": "agree"}, "desorption": {"about": "Whole, by detailed balance with an ideal gas, assuming that every collision sticks with no barrier, on 15 sites a nm². It may react sooner. The adsorbate's atoms vibrate harmonically on a rigid slab, with imaginary modes and those under 50 cm⁻¹ raised to that, which understates the entropy of what is loosely bound.", "°C": [200, 300, 400], "rev-vdW-DF2_zero_point_change_on_adsorbing_eV": 0.06, "free_energy_of_adsorption_at_10_Pa_eV": {"rev-vdW-DF2": [0.34, 0.59, 0.83], "r²SCAN+rVV10": [0.3, 0.55, 0.79], "optB88-vdW": [0.26, 0.5, 0.75]}, "log10_rate_constant_per_s": {"rev-vdW-DF2": [7.6, 9.1, 10.2], "r²SCAN+rVV10": [7.2, 8.8, 9.9], "optB88-vdW": [6.7, 8.4, 9.5], "range": [0.9, 0.7, 0.7]}, "unbound_at_this_structure_or_too_weakly_bound_for_a_rate_in": ["RPBE"]}, "in_rev-vdW-DF2": {"bonded": "N to 1 Al", "bonds_to_the_slab_Å": {"N5–Al(s)": [2.24]}, "own_bonds_Å": {"C1–N5": 1.48, "N5–C6": 1.48, "N5–C10": 1.48}, "bader_charge_e": -0.09, "bader_charges_e": {"C1": 0.29, "N5": -1.09, "C6": 0.29, "C10": 0.29}, "work_function_eV": {"clean": 5.0, "with_it": 3.8}, "largest_move_of_a_slab_atom_Å": 0.35, "wavenumbers_cm-1": "43 65 74 140 193 207 263 303 314 413 420 462 800 987 990 1028 1073 1075 1195 1227 1229 1380 1382 1413 1416 1420 1422 1442 1444 1450 2893 2898 2903 2980 2981 2983 3013 3014 3017", "poses_and_their_eV_above_it_on_the_structures_mesh": [["N to 1 Al", 0.0], ["N to 1 Co", 0.1], ["no bond to the slab", 0.3]], "structure_Å": "C1 0.00 0.00 3.10; H2 -0.01 -0.02 4.21; H3 -0.90 -0.49 2.71; H4 0.01 1.04 2.74; N5 1.20 -0.70 2.59; C6 2.41 -0.02 3.09; H7 2.45 -0.07 4.20; H8 3.31 -0.51 2.67; H9 2.40 1.03 2.78; C10 1.20 -2.09 3.08; H11 0.27 -2.60 2.76; H12 2.05 -2.63 2.65; H13 1.26 -2.11 4.18; Al(s) 1.19 -0.68 0.35"}, "run_times": ["a search for a fragment's poses with the learned potential PET-MAD (77 atoms): 309 s on 16 vCPUs (AMD EPYC).", "relaxations with a learned potential, and not DFT (77 atoms): 22 s on one shared H100.", "rev-vdW-DF2 relaxation of a slab, 6 runs (64 to 77 atoms): 17 to 155 s each on 16 vCPUs (AMD EPYC).", "rev-vdW-DF2 single point on a slab, with a search for lower electronic states, 3 runs (64 to 77 atoms): 11 to 378 s each on 16 vCPUs (AMD EPYC).", "r²SCAN+rVV10 single point on a slab, with a search for lower electronic states, 2 runs (64 to 77 atoms): 62 to 97 s each on 16 vCPUs (AMD EPYC).", "optB88-vdW single point on a slab, with a search for lower electronic states, 2 runs (64 to 77 atoms): 23 to 37 s each on 16 vCPUs (AMD EPYC).", "RPBE single point on a slab, with a search for lower electronic states, 2 runs (64 to 77 atoms): 15 to 35 s each on 16 vCPUs (AMD EPYC, Intel Xeon).", "rev-vdW-DF2 force constants of an adsorbate by finite differences in the DFT code, 3 runs (77 atoms): 287 to 365 s each on 16 vCPUs (AMD EPYC)."]}